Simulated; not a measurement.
{"material": "amorphous Sn₄₅Zn₃₆In₁₉ oxide", "family": "amorphous oxide semiconductors", "design": {"base": "Sn", "second": "In", "second_percent": 19, "third": "Zn", "third_percent": 36, "fourth": null, "fourth_percent": 0}, "nominal_atomic_percent": {"In": 7.47, "O": 60.71, "Sn": 17.68, "Zn": 14.15}, "method": "One cell of this glass, which learned potentials quenched from the melt and DFT then relaxed. One cell's values scatter about the glass's. Springs kept the hot anions from pairing. So fast a quench leaves more disorder than a real glass has, and the composition may really crystallise or unmix. VASP then calculated the cells in r²SCAN+rVV10 at one k-point, without spin. A cell counts as relaxed if no force is over 0.15 eV/Å. A learned potential proposes how the ions follow a strain or a field, and directions in which it slides are pinned. That can leave one cell's modulus a fifth too high. The moduli are Voigt's averages, an upper bound. Neighbours are counted within 1.32 times the cation's usual distance to its three nearest anions, and their means are over the cations. The mean bond length averages each kind of bond's median. The formation energy is from the elements' crystals and molecules, whose runs had their own cutoff and k-meshes, with no correction. The electrons' responses are plain r²SCAN's. ε∞ is from our DFT code, by perturbation theory on a 3×3×3 mesh, with the cells as VASP had relaxed them. The ions' part of κ is VASP's, with Born charges from a finite field at one k-point. The spectrum is VASP's, of independent electrons on a 3×3×3 mesh, with the empty bands raised by HSE06's shift. Tauc's line is fitted where α is 30,000 to 200,000 per cm, and no gap is given where it ends well below the cells' lowest transitions. The index is at 633 nm, from our DFT code's ε∞, with that spectrum's dispersion.", "check_against_measurements": {"summary": "Against measurements on dense films and bulk glasses of oxides and oxynitrides, this method's mean error, and its root-mean-square error in a change, were: density 1% low and 5% (45 cases); Young's modulus 18% low and 21% (29 cases); index 1% high and 3% (34 cases); dielectric constant κ 3% low and 37% (76 cases); Tauc gap 13% low and 23% (31 cases, and 1 with no value). Over amorphous materials of all sorts, they were 1% high and 2% for 50 bond lengths, and 1% high and 13% for 53 coordination numbers. No formation energy or thermal conductivity was compared. Those cases had ε∞ from VASP's finite field at one k-point, so the index and κ with our DFT code's ε∞ haven't been compared with measurements.", "properties": {"density": {"bar": "met", "least_change_taken_as_resolved": "12%"}, "Young's modulus": {"bar": "missed, with an error in a change of 21% (23% among films), against a bar of 11% and 64% for predicting no change", "least_change_taken_as_resolved": "26%"}, "refractive index": {"bar": "missed, with an error in a change of 4.1% among films, against a bar of 3.5% and 19% for predicting no change", "least_change_taken_as_resolved": "7%"}, "dielectric constant κ": {"bar": "missed, with an error in a change of 37% (45% among films), against a bar of 15% and 90% for predicting no change", "least_change_taken_as_resolved": "57%"}, "mean bond length": {"bar": "missed, with an error in a change of 2.7% among films, against a bar of 2% and 22% for predicting no change", "least_change_taken_as_resolved": "4%"}, "mean coordination number": {"bar": "missed, with an error in a change of 13% (15% among films), against a bar of 10% and 69% for predicting no change", "least_change_taken_as_resolved": "17%"}}}, "atoms_in_the_cell": {"In": 8, "O": 62, "Sn": 18, "Zn": 14}, "density_g_per_cm3": 6.535, "youngs_modulus_gpa": 123.196, "mean_coordination": 5.4, "mean_bond_length_angstrom": 2.077, "formation_energy_ev_per_atom": -1.729, "static_dielectric_constant": 14.886, "refractive_index": 2.151, "bulk_modulus_gpa": 115.63, "shear_modulus_gpa": 46.579, "electronic_dielectric_constant": 4.38, "hse06_gap_between_levels_at_gamma_ev": 2.24, "failures": [], "structure_from_the_learned_potential": {"cubic_cell_side_angstrom": 10.821, "positions_angstrom": {"In": [[7.784, 3.265, 0.073], [6.233, 0.113, 3.276], [1.876, 2.043, 6.315], [6.442, 8.457, 9.838], [8.714, 8.547, 6.892], [1.229, 10.366, 0.858], [0.253, 4.802, 3.863], [3.184, 4.893, 5.611]], "O": [[7.519, 4.558, 9.176], [4.388, 6.202, 1.233], [2.159, 8.723, 1.915], [5.97, 8.214, 1.028], [9.363, 3.401, 1.683], [9.993, 5.45, 7.629], [6.051, 1.92, 10.419], [4.882, 1.509, 2.406], [10.194, 1.522, 4.433], [4.532, 9.652, 3.261], [8.659, 1.643, 9.808], [2.778, 6.555, 4.222], [1.64, 9.391, 4.813], [4.884, 9.06, 5.909], [5.85, 6.32, 3.623], [10.465, 0.384, 1.979], [3.461, 1.401, 9.357], [5.515, 10.076, 8.611], [7.54, 10.155, 10.471], [1.164, 3.162, 8.034], [2.43, 1.196, 1.404], [1.479, 3.793, 5.224], [3.966, 3.941, 3.7], [10.364, 8.609, 2.958], [2.847, 8.635, 7.809], [9.182, 4.22, 4.551], [8.01, 7.65, 8.595], [0.422, 1.432, 10.451], [1.969, 5.828, 7.284], [10.143, 3.921, 9.909], [0.18, 0.677, 7.209], [2.865, 0.182, 6.876], [6.902, 4.408, 6.353], [7.909, 10.529, 7.388], [6.771, 3.458, 3.864], [10.034, 8.994, 0.349], [9.504, 9.771, 5.302], [1.161, 3.362, 2.56], [4.657, 6.131, 6.497], [6.089, 1.742, 7.553], [1.777, 4.147, 10.668], [7.718, 1.323, 2.041], [10.741, 8.402, 7.54], [10.698, 6.574, 9.986], [8.396, 6.639, 2.792], [0.084, 6.695, 4.793], [4.106, 10.138, 0.065], [5.351, 6.898, 9.048], [4.072, 3.073, 6.354], [9.1, 2.448, 7.252], [7.764, 9.6, 2.759], [0.561, 6.176, 2.178], [6.612, 4.537, 1.214], [5.227, 0.774, 5.102], [3.975, 3.318, 1.042], [8.245, 6.665, 0.279], [2.565, 6.34, 9.721], [7.67, 7.407, 5.466], [7.636, 1.397, 4.975], [4.41, 4.415, 8.941], [2.428, 1.129, 4.401], [1.558, 9.841, 9.717]], "Sn": [[1.0, 5.009, 8.993], [10.41, 2.076, 8.754], [6.636, 6.477, 1.702], [9.867, 7.223, 1.41], [0.346, 3.041, 0.782], [2.902, 2.406, 2.949], [9.22, 0.793, 6.096], [6.023, 2.646, 5.668], [3.617, 6.869, 8.075], [7.019, 0.729, 9.074], [8.744, 10.474, 1.233], [8.65, 2.517, 3.448], [3.552, 10.27, 4.924], [8.87, 5.976, 9.288], [4.262, 1.331, 0.422], [3.388, 10.254, 8.891], [3.677, 4.937, 10.722], [1.325, 7.748, 3.506]], "Zn": [[0.361, 6.737, 6.616], [5.545, 3.44, 2.384], [4.112, 8.782, 1.545], [4.416, 2.629, 8.264], [4.002, 5.818, 3.017], [5.632, 7.452, 5.257], [1.196, 9.712, 6.83], [8.63, 8.308, 3.97], [6.029, 5.191, 8.02], [8.877, 4.209, 6.579], [0.299, 8.438, 9.473], [10.803, 10.503, 3.829], [7.492, 5.447, 4.505], [5.947, 10.473, 6.664]]}}, "structure_relaxed_by_dft": {"cubic_cell_side_angstrom": 10.804, "positions_angstrom": {"In": [[7.774, 3.248, 0.083], [6.217, 0.108, 3.255], [1.872, 2.04, 6.309], [6.435, 8.441, 9.826], [8.7, 8.529, 6.883], [1.227, 10.344, 0.847], [0.243, 4.79, 3.846], [3.174, 4.885, 5.607]], "O": [[7.493, 4.539, 9.171], [4.383, 6.203, 1.231], [2.153, 8.709, 1.907], [5.96, 8.215, 1.038], [9.365, 3.387, 1.688], [9.975, 5.444, 7.628], [6.037, 1.915, 10.402], [4.861, 1.504, 2.399], [10.183, 1.526, 4.429], [4.516, 9.638, 3.251], [8.651, 1.619, 9.802], [2.784, 6.558, 4.232], [1.64, 9.37, 4.809], [4.884, 9.042, 5.896], [5.851, 6.309, 3.619], [10.449, 0.421, 1.963], [3.439, 1.411, 9.337], [5.504, 10.063, 8.594], [7.531, 10.132, 10.45], [1.154, 3.155, 8.02], [2.396, 1.222, 1.391], [1.468, 3.784, 5.217], [3.961, 3.936, 3.706], [10.36, 8.609, 2.94], [2.851, 8.62, 7.778], [9.166, 4.214, 4.55], [7.981, 7.618, 8.564], [0.435, 1.404, 10.416], [1.965, 5.807, 7.279], [10.117, 3.901, 9.901], [0.178, 0.661, 7.202], [2.868, 0.189, 6.868], [6.892, 4.403, 6.34], [7.9, 10.51, 7.383], [6.755, 3.443, 3.859], [10.027, 8.992, 0.336], [9.496, 9.744, 5.297], [1.176, 3.371, 2.558], [4.653, 6.117, 6.491], [6.086, 1.755, 7.542], [1.77, 4.13, 10.653], [7.697, 1.334, 2.022], [10.717, 8.375, 7.532], [10.668, 6.551, 9.998], [8.406, 6.63, 2.78], [0.078, 6.68, 4.778], [4.092, 10.131, 0.061], [5.336, 6.891, 9.044], [4.056, 3.066, 6.344], [9.078, 2.438, 7.243], [7.765, 9.595, 2.753], [0.569, 6.168, 2.167], [6.63, 4.537, 1.226], [5.215, 0.776, 5.083], [3.978, 3.327, 1.032], [8.212, 6.689, 0.27], [2.542, 6.348, 9.716], [7.661, 7.39, 5.46], [7.626, 1.385, 4.969], [4.381, 4.428, 8.926], [2.411, 1.116, 4.396], [1.563, 9.819, 9.689]], "Sn": [[0.985, 4.995, 8.984], [10.39, 2.063, 8.737], [6.636, 6.478, 1.705], [9.863, 7.221, 1.392], [0.365, 2.993, 0.79], [2.899, 2.396, 2.959], [9.21, 0.785, 6.083], [6.007, 2.641, 5.657], [3.606, 6.852, 8.067], [7.003, 0.727, 9.057], [8.734, 10.478, 1.219], [8.631, 2.513, 3.445], [3.549, 10.248, 4.922], [8.841, 5.958, 9.283], [4.24, 1.344, 0.414], [3.386, 10.243, 8.864], [3.654, 4.945, 10.71], [1.327, 7.735, 3.501]], "Zn": [[0.368, 6.719, 6.6], [5.534, 3.447, 2.375], [4.101, 8.76, 1.536], [4.41, 2.637, 8.257], [4.003, 5.814, 3.021], [5.63, 7.428, 5.258], [1.196, 9.678, 6.822], [8.632, 8.292, 3.966], [6.019, 5.186, 7.998], [8.873, 4.202, 6.57], [0.301, 8.414, 9.454], [10.799, 10.495, 3.813], [7.477, 5.435, 4.516], [5.95, 10.455, 6.641]]}}, "run_times": ["r²SCAN response to a field in our DFT code, 4 runs (97 to 104 atoms): 27 to 36 s each on one H100."]}